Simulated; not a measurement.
{"formula": "NaLiY2F8", "space_group": "Cmcm", "property": "phonon spectrum", "method": {"name": "harmonic phonons by finite displacements in r²SCAN", "program": "Our DFT code for the forces and phonopy 4.13 for the interpolation, with our own scripts for the force constants and sums", "known_error": "In our tests of r²SCAN, 11 of 136 crystals with a measured structure had an imaginary mode, and in 7 crystals whose lowest mode was at 20i to 73i cm⁻¹, VASP's lay within 9 cm⁻¹ of it."}, "notes": ["The force constants are from frozen waves at 6 distinct wavevectors, on a superlattice that is at least 13 Å across.", "The LO–TO splitting is from Born charges and ε∞ found by perturbation theory in our DFT code with r²SCAN.", "The optical frequencies at Γ are without the shift of the longitudinal modes.", "The zone's boundary is listed only where a wave doubles the cell.", "The dispersion's lines are in the reciprocal axes of the conventional cell, and run from Γ up to the wave that doubles the primitive cell. A point with * is interpolated, which is least sure for the lowest branches, and can make a real mode imaginary. At ζ = 0 the longitudinal modes have their shift for that direction. A mode with * that lies below the lowest calculated one may be the interpolation's own error.", "A negative frequency is an imaginary one.", "Wavevectors q are in the reciprocal axes of the conventional cell.", "The remaining notes are on the crystal's structure and ground state.", "The gap of a halide in r²SCAN is typically 25 to 35% too narrow, by our tests."], "caution": "Some of these results are doubtful; see the notes after them.", "values": {"has_imaginary_modes": true, "most_imaginary_frequency_cm-1": -54, "most_imaginary_at": "q = (1, 0, 0)", "highest_frequency_cm-1": 585, "optical_frequencies_at_gamma_cm-1": [-18, 43, 47, 66, 86, 90, 100, 108, 109, 114, 134, 142, 145, 147, 150, 156, 163, 164, 179, 179, 180, 181, 191, 193, 203, 209, 213, 216, 219, 223, 227, 236, 237, 240, 253, 254, 255, 258, 275, 281, 290, 294, 306, 309, 312, 318, 329, 329, 338, 343, 351, 351, 355, 370, 379, 382, 392, 394, 395, 405, 406, 407, 418, 437, 441, 501, 527, 531, 555], "highest_longitudinal_frequency_at_gamma_cm-1": 585, "frequencies_at_zone_boundary_cm-1": {"q = (1, 0, 0)": [-54, 40, 51, 63, 80, 81, 93, 99, 104, 104, 121, 122, 124, 128, 134, 149, 154, 160, 161, 173, 176, 178, 185, 190, 195, 202, 202, 202, 205, 207, 207, 219, 221, 223, 228, 230, 231, 237, 241, 251, 252, 274, 278, 280, 292, 293, 312, 323, 329, 331, 346, 346, 346, 352, 357, 365, 376, 379, 382, 388, 394, 397, 427, 431, 438, 438, 469, 495, 501, 502, 525, 562], "q = (1/2, 1/2, 0)": [-45, 11, 68, 75, 77, 78, 87, 99, 101, 107, 109, 119, 121, 131, 137, 142, 143, 155, 163, 164, 165, 165, 174, 179, 182, 187, 193, 200, 203, 212, 222, 223, 224, 227, 233, 235, 243, 253, 256, 261, 266, 270, 285, 294, 297, 301, 302, 319, 321, 328, 330, 348, 349, 351, 357, 363, 370, 377, 388, 390, 393, 394, 404, 408, 422, 423, 482, 501, 503, 528, 530, 573], "q = (0, 0, 1/2)": [-19, -19, 64, 64, 68, 68, 79, 79, 98, 98, 119, 119, 131, 131, 149, 149, 159, 159, 161, 161, 170, 170, 174, 174, 183, 183, 198, 198, 211, 211, 219, 219, 225, 225, 235, 235, 248, 248, 250, 250, 277, 277, 277, 277, 294, 294, 310, 310, 333, 333, 338, 338, 349, 349, 359, 359, 377, 377, 387, 387, 394, 394, 410, 410, 433, 433, 447, 447, 530, 530, 561, 561], "q = (1/2, 1/2, 1/2)": [44, 44, 78, 78, 86, 86, 91, 91, 109, 109, 117, 117, 141, 141, 146, 146, 150, 150, 162, 162, 166, 166, 169, 169, 183, 183, 197, 197, 206, 206, 208, 208, 228, 228, 239, 239, 254, 254, 264, 264, 274, 274, 282, 282, 289, 289, 297, 297, 324, 324, 337, 337, 348, 348, 362, 362, 374, 374, 382, 382, 396, 396, 418, 418, 422, 422, 486, 486, 527, 527, 553, 553], "q = (1, 0, 1/2)": [48, 48, 60, 60, 93, 93, 106, 106, 112, 112, 113, 113, 124, 124, 138, 138, 159, 159, 169, 169, 180, 180, 186, 186, 193, 193, 196, 196, 201, 201, 221, 221, 227, 227, 230, 230, 242, 242, 251, 251, 257, 257, 271, 271, 291, 291, 316, 316, 326, 326, 336, 336, 352, 352, 357, 357, 377, 377, 385, 385, 389, 389, 437, 437, 442, 442, 484, 484, 504, 504, 550, 550]}, "dispersion_cm-1": {"(ζ, 0, 0)": {"ζ = 0": [-18, 0, 0, 0, 43, 47, 66, 86, 90, 100, 108, 109, 134, 142, 145, 146, 147, 150, 156, 163, 164, 179, 180, 181, 191, 193, 203, 209, 210, 216, 219, 223, 223, 227, 236, 237, 240, 253, 255, 258, 275, 281, 285, 290, 306, 309, 312, 315, 318, 329, 329, 338, 343, 351, 351, 367, 370, 382, 384, 392, 395, 405, 406, 407, 418, 437, 441, 501, 508, 527, 531, 555], "ζ = 1/2*": [-41, 37, 40, 50, 61, 81, 90, 92, 98, 102, 116, 118, 127, 128, 140, 145, 153, 154, 158, 163, 167, 169, 182, 184, 193, 197, 200, 204, 207, 209, 217, 217, 229, 229, 230, 239, 241, 249, 250, 257, 262, 265, 279, 285, 296, 306, 308, 325, 328, 329, 334, 344, 347, 352, 354, 365, 374, 377, 381, 393, 396, 396, 417, 423, 435, 437, 442, 501, 503, 521, 526, 559], "ζ = 1": [-54, 40, 51, 63, 80, 81, 93, 99, 104, 104, 121, 122, 124, 128, 134, 149, 154, 160, 161, 173, 176, 178, 185, 190, 195, 202, 202, 202, 205, 207, 207, 219, 221, 223, 228, 230, 231, 237, 241, 251, 252, 274, 278, 280, 292, 293, 312, 323, 329, 331, 346, 346, 346, 352, 357, 365, 376, 379, 382, 388, 394, 397, 427, 431, 438, 438, 469, 495, 501, 502, 525, 562]}, "(0, ζ, 0)": {"ζ = 0": [-18, 0, 0, 0, 43, 47, 66, 86, 100, 108, 109, 114, 123, 134, 142, 145, 147, 150, 156, 163, 178, 179, 179, 181, 187, 191, 193, 203, 209, 213, 216, 219, 223, 229, 236, 237, 240, 254, 255, 258, 275, 281, 290, 294, 303, 306, 309, 312, 318, 329, 329, 338, 343, 351, 351, 355, 377, 379, 382, 392, 394, 395, 406, 407, 409, 427, 437, 501, 527, 531, 536, 585], "ζ = 1/2*": [-53, 34, 53, 63, 69, 86, 93, 104, 109, 112, 113, 122, 125, 127, 137, 139, 142, 146, 152, 158, 163, 167, 176, 187, 189, 196, 203, 204, 207, 211, 219, 220, 224, 227, 232, 233, 240, 248, 251, 263, 268, 271, 275, 291, 292, 302, 309, 316, 323, 329, 330, 344, 347, 348, 353, 366, 370, 371, 386, 393, 400, 401, 407, 409, 415, 427, 483, 501, 510, 525, 527, 577], "ζ = 3/4*": [-55, 42, 68, 70, 71, 79, 90, 97, 103, 109, 123, 123, 128, 130, 136, 147, 151, 151, 152, 168, 168, 172, 182, 191, 195, 201, 201, 203, 203, 209, 212, 212, 220, 221, 229, 233, 234, 239, 250, 260, 264, 271, 272, 284, 292, 292, 312, 320, 329, 331, 338, 347, 347, 351, 356, 367, 372, 375, 383, 391, 394, 401, 417, 424, 425, 436, 486, 501, 505, 510, 516, 569], "ζ = 1": [-54, 40, 51, 63, 80, 81, 93, 99, 104, 104, 121, 122, 124, 128, 134, 149, 154, 160, 161, 173, 176, 178, 185, 190, 195, 202, 202, 202, 205, 207, 207, 219, 221, 223, 228, 230, 231, 237, 241, 251, 252, 274, 278, 280, 292, 293, 312, 323, 329, 331, 346, 346, 346, 352, 357, 365, 376, 379, 382, 388, 394, 397, 427, 431, 438, 438, 469, 495, 501, 502, 525, 562]}, "(0, 0, ζ)": {"ζ = 0": [-17, 0, 0, 0, 43, 47, 77, 86, 90, 100, 108, 109, 114, 134, 142, 147, 150, 156, 163, 164, 168, 179, 179, 180, 185, 191, 193, 203, 213, 216, 218, 219, 223, 227, 236, 240, 245, 253, 254, 255, 258, 275, 281, 290, 294, 306, 309, 312, 318, 329, 338, 338, 343, 351, 355, 370, 379, 382, 392, 394, 395, 405, 406, 407, 418, 437, 441, 443, 527, 531, 555, 565], "ζ = 1/4*": [-19, -13, 36, 52, 54, 72, 77, 94, 95, 95, 99, 114, 122, 138, 139, 144, 148, 162, 166, 167, 169, 172, 177, 178, 186, 187, 191, 199, 208, 211, 218, 223, 226, 230, 238, 244, 246, 248, 252, 253, 258, 270, 285, 286, 298, 305, 305, 308, 316, 334, 341, 344, 350, 350, 352, 361, 378, 380, 390, 392, 392, 395, 406, 414, 427, 436, 443, 446, 528, 531, 557, 564], "ζ = 3/8*": [-20, -17, 52, 60, 61, 74, 85, 86, 96, 98, 102, 126, 131, 131, 144, 144, 148, 163, 165, 166, 168, 172, 174, 176, 183, 186, 196, 196, 203, 216, 218, 222, 226, 229, 235, 239, 246, 248, 250, 251, 267, 273, 281, 284, 293, 299, 309, 309, 322, 334, 342, 347, 347, 347, 356, 358, 378, 378, 387, 389, 393, 395, 407, 413, 431, 435, 445, 447, 529, 530, 559, 563], "ζ = 1/2": [-19, -19, 64, 64, 68, 68, 79, 79, 98, 98, 119, 119, 131, 131, 149, 149, 159, 159, 161, 161, 170, 170, 174, 174, 183, 183, 198, 198, 211, 211, 219, 219, 225, 225, 235, 235, 248, 248, 250, 250, 277, 277, 277, 277, 294, 294, 310, 310, 333, 333, 338, 338, 349, 349, 359, 359, 377, 377, 387, 387, 394, 394, 410, 410, 433, 433, 447, 447, 530, 530, 561, 561]}}, "density_of_states": {"bin_width_cm-1": 40, "percent_of_modes": [1, 5, 9, 10, 12, 12, 10, 8, 9, 9, 6, 1, 3, 3, 1], "percent_imaginary": 1.0}, "mean_frequency_cm-1": null, "zero_point_energy_meV_per_atom": null, "vibrational_entropy_J_per_K_mol_atoms": null, "isochoric_heat_capacity_J_per_K_mol_atoms": null}, "structure": {"cell": {"a": 10.447, "b": 8.275, "c": 7.017}, "sites": [["Na", "4c", 0, 0.3388, 0.25], ["Li", "4a", 0, 0, 0], ["Y", "8g", 0.1864, 0.7358, 0.25], ["F", "4c", 0, 0.6067, 0.25], ["F", "4c", 0, 0.913, 0.25], ["F", "8g", 0.2175, 0.4712, 0.25], ["F", "16h", 0.1371, 0.1996, 0.0514]], "relaxed_in": "r²SCAN", "starting_structure": "a measured one from the Crystallography Open Database"}, "ground_state": {"method": "r²SCAN", "program": "our DFT code", "energy_above_hull_meV_per_atom": 15, "magnetic_order": "none"}, "notes_on_the_results": {"notes": ["There are imaginary modes at 4 of the 6 wavevectors that were calculated. The lowest calculated mode is 54i cm⁻¹ at the zone-boundary point q = (1, 0, 0). It has 95% of its kinetic energy on F, and moves the atoms mostly along c. F moves furthest. So the crystal would distort at 0 K, unless zero-point motion prevents it. Heat can make such a structure stable, which harmonic phonons can't show.", "The sums over the modes don't count as values, since they need every mode to be real. With every imaginary mode, which is 1.0% of all, taken as a real one of the same size, the sums over the zone give a mean frequency of 258 cm⁻¹, a zero-point energy of 47.9 meV per atom, and at 298 K an entropy of 25.4 and a heat capacity of 21.5 J/(K·mol of atoms)."]}, "run_times": {"this_property": ["Our DFT code, r²SCAN single point (24 atoms, 4×4×4 k-mesh): 20 s on 4 vCPUs (AMD EPYC).", "Our DFT code, r²SCAN single point, 97 runs: from 11 s (24 atoms, 4×4×4 k-mesh) to 44 s (48 atoms, 32 k-points) on 16 vCPUs, summing to 38 min.", "Our DFT code, r²SCAN DFPT permittivity and Born charges with their ground state (24 atoms, 36 k-points, further k-points of its own for the field's response): 12 s on 16 vCPUs (Intel Xeon).", "phonopy, phonon spectrum and thermal properties from given force constants (24 atoms): 5 s on 4 vCPUs (AMD EPYC).", "phonopy, phonon density of states from given force constants (24 atoms): 2 s on 4 vCPUs (AMD EPYC).", "phonopy, phonon dispersion from given force constants (24 atoms): 1 s on 4 vCPUs (AMD EPYC).", "Together these used 10 vCPU-hours."]}}